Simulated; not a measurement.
{"step": "CH3NH2* → CH3NH* + H*", "face": "C54-TiSi₂(131)", "about": "Part of a network of reactions for the thermal atomic layer deposition of TiSi2 on itself. The slab was cut from the crystal at rev-vdW-DF2's lattice (a = 4.805, b = 8.267, c = 8.541 Å), and is 7.5 Å thick, with its lowest 50% of atoms held and Si and Ti outermost. In rev-vdW-DF2 its surface energy is 10% above that of the lowest face that was tried, (111), at chemical potentials midway between those of the film's equilibria with its two neighbouring solids. In rev-vdW-DF2's tests of this slab with Cl, CO and an adatom, a finer k-mesh than the energies' moved an energy of adsorption by up to 0.01 eV (0.8%), a wider cell (where the site was the same) by 0.008 eV (0.5%), and more held layers by 0.01 eV (0.7%), where the percentages are of those energies' mean size. By rev-vdW-DF2's static energies this ending would take up more Si even at the film's Si-poor limit, so a lone fragment here binds to a face that would probably be partly covered. The film is taken to be this form of the crystal, though it may grow in another, or be amorphous.", "method": "Plane-wave PAW DFT in our DFT code. rev-vdW-DF2 made the structures and vibrations, from starts that learned potentials proposed, and r²SCAN+rVV10, optB88-vdW and RPBE are single points on those structures. optB88-vdW is close kin to rev-vdW-DF2, so their agreement shows little, and RPBE has no dispersion, so it binds large fragments too weakly. A star marks what is adsorbed. Each fragment is alone in its cell on a clean face, where a film that grows is crowded and rough. Energies are electronic, with no zero-point energy unless they say so. The slab is Ti24Si48, with its lowest 36 atoms held, in a cell of 1.11 nm² by 25 Å, with a dipole correction. Its k-mesh is 2×2 shifted for structures and 3×3 shifted for energies, which are extrapolated from a Gaussian smearing of 0.2 eV. Each energy had a search for lower electronic states. rev-vdW-DF2's also tested for a magnet, and the other methods have spin only where it found one. Wavenumbers are with the slab held still, so by the reduced mass the stretch of a bond to one of its atoms is too low, by up to about half where that atom is much the lighter. Reactants and products are each at their lowest found, and apart, from runs that aren't among those timed here. Free molecules and solids were relaxed in rev-vdW-DF2 too, in cells and meshes of their own, and each method has one cutoff for them and the slab. Atoms count as bonded within 1.22 times the sum of their covalent radii plus 0.1 Å, and hollows of different stacking aren't told apart.", "search": "The learned potential PET-MAD began 18 scans and 40 guesses with the bonds half made, and refined the lowest, which it also tried at 24 other places. Another learned potential climbed from 32 copies of the lowest tops. DFT tried 3 of the lowest paths, and a lower one may exist. Moves between sites and conformers are taken to be faster than the step. One calculator jumped between all these structures, which is the likely cause of any warning on its trajectory's energy.", "known_errors": ["Against 15 barriers of small molecules on Ru, Rh, Ir and NiAl, derived from measurements (three are those of functionals that match molecular beams, one of them RPBE), the mean absolute error was 0.41 eV (46% of the mean size) in rev-vdW-DF2, 0.50 (55%) in r²SCAN+rVV10, 0.35 (39%) in optB88-vdW and 0.16 (18%) in RPBE. On average rev-vdW-DF2 put the 7 from the gas 0.56 eV (77%) too low, the 5 splittings on the surface 0.29 eV (31%) too low and the 3 recombinations 0.28 eV (22%) too high. In rev-vdW-DF2, 29 differences between them of over 0.2 eV (0.87 on average) were 58% off, and 86% had the right sign. So rev-vdW-DF2 missed our pass mark (0.2 eV and 25%, with differences under 50% off and 85% right in sign). RPBE met it. Trends between faces are barely tested. No measured case had a halogen, a precursor or a large ligand, or was on Mo or a silicide.", "A random 162 steps were searched again on PET-MAD alone, about three times as hard and from another seed. In rev-vdW-DF2 its top was over 0.1 eV lower (about 14% of a typical barrier) in 24, and that much higher in 11. Only 10 of the lower ones were converged saddles that lead to the products, and those were at most 0.5 eV lower.", "As a test of the program alone, VASP made r²SCAN+rVV10 single points on the same structures for 1099 steps of smaller fragments without spin. Its barriers differed from our DFT code's by a mean 0.004 eV (0.6% of their mean size), and by at most 0.03."], "outcome": "The top is a saddle that was converged on DFT's forces, with a negative curvature along its mode. DFT relaxations from its two sides gave the structures before and after it. Those could stop at 0.05 eV/Å, so either may be a shelf and no true minimum.", "top_above_the_reactants_eV": {"rev-vdW-DF2": 0.99, "r²SCAN+rVV10": 1.08, "optB88-vdW": 1.0, "RPBE": 1.08, "range": "0.09 eV, 9% of their mean size (0.09 eV without RPBE)"}, "top_above_the_free_molecule_eV": {"rev-vdW-DF2": -0.64, "r²SCAN+rVV10": -0.67, "optB88-vdW": -0.66, "RPBE": 0.02, "range": "0.69 eV, 139% of their mean size (0.03 eV without RPBE)", "signs": "too near zero to tell"}, "reaction_energy_eV": {"rev-vdW-DF2": 0.11, "r²SCAN+rVV10": 0.16, "optB88-vdW": 0.1, "RPBE": 0.32, "range": "0.22 eV, 128% of their mean size (0.06 eV without RPBE)", "signs": "agree"}, "rates": {"about": "By transition-state theory, at kT/h over the highest in free energy of the top and the two sides, with no tunnelling, diffusion or count of equivalent paths. Where two fragments meet, a constant is per site, and is to be multiplied by both coverages. The adsorbate's atoms vibrate harmonically on a rigid slab, with imaginary modes and those under 50 cm⁻¹ raised to that, which understates the entropy of what is loosely bound.", "°C": [200, 300, 400], "forward": {"rev-vdW-DF2_zero_point_change_to_the_top_eV": -0.23, "rev-vdW-DF2_prefactor_over_the_top_at_300_°C_per_s": "4.0e+12", "log10_rate_constant_per_s": {"rev-vdW-DF2": [4.4, 5.9, 6.9], "r²SCAN+rVV10": [3.5, 5.1, 6.3], "optB88-vdW": [4.3, 5.8, 6.8], "RPBE": [3.5, 5.1, 6.3], "range": [0.9, 0.8, 0.6], "range_without_RPBE": [0.9, 0.8, 0.6]}}, "backward": {"rev-vdW-DF2_zero_point_change_to_the_top_eV": -0.07, "rev-vdW-DF2_prefactor_over_the_top_at_300_°C_per_s": "4.1e+13", "log10_rate_constant_per_s": {"rev-vdW-DF2": [4.8, 6.4, 7.6], "r²SCAN+rVV10": [4.5, 6.2, 7.3], "optB88-vdW": [4.7, 6.3, 7.5], "RPBE": [6.2, 7.6, 8.5], "range": [1.7, 1.4, 1.2], "range_without_RPBE": [0.3, 0.2, 0.3]}}, "from_the_gas": {"about": "Of an ideal gas that is trapped at every collision, and then either leaves or takes this step, on 15 sites a nm².", "collisions_per_site_and_s_at_10_Pa": [14000.0, 13000.0, 12000.0], "log10_chance_per_collision": {"rev-vdW-DF2": [0.0, 0.0, 0.0], "r²SCAN+rVV10": [0.0, 0.0, 0.0], "optB88-vdW": [0.0, 0.0, 0.0], "RPBE": [-2.5, -2.6, -2.6], "range": [2.5, 2.6, 2.6], "range_without_RPBE": [0.0, 0.0, 0.0]}}}, "in_rev-vdW-DF2": {"apart": {"CH3NH2*": "N to 1 Ti", "CH3NH*": "N to 1 Si and 1 Ti", "H*": "H to 2 Ti"}, "along_the_path": {"before": {"eV_against_the_top_on_the_structures_mesh": -0.98, "parting_N5–H7_Å": 1.03, "bonded": "N to 1 Ti"}, "top": {"eV_against_the_top_on_the_structures_mesh": 0.0, "parting_N5–H7_Å": 1.52, "bonded": "N to 1 Ti; H to 1 Si and 1 Ti"}, "after": {"eV_against_the_top_on_the_structures_mesh": -0.42, "parting_N5–H7_Å": 2.39, "bonded": "N to 1 Ti; H to 1 Si and 1 Ti"}}, "at_the_top": {"bonds_to_the_slab_Å": {"N5–Ti(s)": [2.0], "H7–Si(s)": [1.79], "H7–Ti(s)": [1.98]}, "own_bonds_Å": {"C1–H2": 1.1, "C1–H3": 1.1, "C1–H4": 1.1, "C1–N5": 1.46, "N5–H6": 1.03}, "bader_charge_e": -0.44, "bader_charges_e": {"C1": 0.34, "H2": 0.02, "H3": 0.02, "H4": 0.0, "N5": -1.08, "H6": 0.35, "H7": -0.09}, "work_function_eV": {"clean": 4.38, "with_it": 3.97}, "d_band_centre_of_the_bonded_atoms_when_clean_eV": 0.95, "largest_move_of_a_slab_atom_Å": 0.13, "wavenumbers_cm-1": "1062i 74 82 92 185 311 400 562 923 1021 1054 1063 1172 1299 1398 1434 1442 2910 2965 3008 3344", "structure_Å": "C1 0.00 0.00 3.01; H2 -0.06 0.97 2.49; H3 0.88 0.03 3.67; H4 -0.90 -0.12 3.64; N5 0.14 -1.07 2.03; H6 0.12 -1.99 2.49; H7 -1.15 -0.91 1.23; Ti(s) 0.40 -1.25 0.05; Si(s) -2.24 -0.15 0.03"}}, "notes": ["No barrier was sought between the gas and its adsorbed state."], "run_times": ["a search for a fragment's poses with the learned potential PET-MAD (79 atoms): 157 s on 16 vCPUs (AMD EPYC).", "a search for a step's saddles with the learned potential PET-MAD (79 atoms): 1,583 s on 16 vCPUs (Intel Xeon).", "rev-vdW-DF2 search for a saddle and its ends in our DFT code, with the learned potential PET-MAD choosing the steps (79 atoms): 683 s on 16 vCPUs (AMD EPYC).", "rev-vdW-DF2 relaxation of a slab in our DFT code (72 atoms): 31 s on 16 vCPUs (AMD EPYC).", "rev-vdW-DF2 single point on a slab in our DFT code, with a search for lower electronic states, 3 runs (72 to 79 atoms): 14 to 344 s each on 16 vCPUs (AMD EPYC).", "r²SCAN+rVV10 single point on a slab in our DFT code, with a search for lower electronic states, 2 runs (72 to 79 atoms): 104 to 148 s each on 16 vCPUs (AMD EPYC).", "optB88-vdW single point on a slab in our DFT code, with a search for lower electronic states, 2 runs (72 to 79 atoms): 31 to 41 s each on 16 vCPUs (AMD EPYC).", "RPBE single point on a slab in our DFT code, with a search for lower electronic states, 2 runs (72 to 79 atoms): 32 to 40 s each on 16 vCPUs (AMD EPYC, Intel Xeon).", "searches for saddles and their ends with a learned potential, and not DFT (79 atoms): 23 s on one shared H100.", "rev-vdW-DF2 force constants of an adsorbate by finite differences in our DFT code, 2 runs (79 atoms): 249 to 266 s each on 16 vCPUs (AMD EPYC, Intel Xeon)."]}